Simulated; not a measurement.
{"material": "amorphous Al₂Mg₂O₅ on GaN", "family": "amorphous insulators on GaN and silicon carbide", "design": {"channel": "GaN", "host": "Mg", "guest": "Al", "share": 0.5, "nitrogen": 0}, "what": "one cell of amorphous Al₂Mg₂O₅", "formula": "Al28Mg28O70", "method": "Quenched from the melt with the learned potential PET-MAD, which also gave the vibrations, and relaxed with its cell in r²SCAN (our DFT code). The gap with vibrations is from one snapshot, so its difference from the gap at rest is noisy. A gap is at Γ. It passes over one filled level for every 20 anions, and up to as many empty ones that are spread over fewer than ten atoms. The optical permittivity is from r²SCAN in VASP.", "check_against_measurements": {"summary": "Barriers for holes were compared with 18 photoemission values from three groups, mostly of simple oxides on GaN. A change of insulator within one group's values was 0.63 eV off, against 1.03 eV for predicting no change, but among the metal oxides alone it was hardly better than predicting no change. Barriers for electrons failed the same check (1.6 eV off, no better than no change), and oxynitrides, the interface's own dipole and the other properties are unchecked.", "properties": {"barrier for holes": {"bar": "missed, with an error in a change of 0.63 eV, where 0.5 was allowed and predicting no change gives 1.03", "least_change_taken_as_resolved": "0.65 eV"}}, "failed": {"barrier for electrons": "an error in a change of 1.63 eV, against a bar of 0.50 and 1.60 for predicting no change"}}, "known_limit": "Against 12 measured cases on GaN and SiC, ten of this method's conduction edges were within about 0.8 eV, as often high as low. MgO's was about 3 eV too low, and that of an oxide of Al and Ti 1.5 eV too high. So a change in the barrier for electrons between insulators was no better than predicting none.", "caveats": ["By our own rule, a cell is partly crystallised if its cations' strongest Bragg peak is over half a perfect crystal's. Glassy ones have 0.15 to 0.4 of it, and some lie between.", "The hybrid's gaps of these glasses can miss those of real films by about 2 eV either way. Silica's is 9.9 eV against a measured 8.9 (Afanas'ev and Stesmans, 2000), and MgO's barriers on GaN are 2.3 eV for holes and 0.1 for electrons, against a measured 1.2 and 2.8 (Supardan and colleagues, 2019)."], "quench_ps": 14.7, "partly_crystallised": false, "density_g_cm3": 3.012, "optical_permittivity_zz": 2.799, "gap_ev": {"r2scan": 3.921, "hse06": 4.952, "dielectric_dependent_pbe0": 6.742, "dielectric_dependent_pbe0_with_vibrations": 6.346}, "cations": {"Al": {"anions_around": 4.321, "median_bond_angstrom": 1.785}, "Mg": {"anions_around": 4.857, "median_bond_angstrom": 2.042}}, "largest_force_left_ev_angstrom": 0.015, "structure_from_learned_potential": {"lattice_angstrom": [[11.236, 0.0, 0.0], [0.0, 11.236, 0.0], [0.0, 0.0, 11.236]], "sites_fractional": [["Mg", 0.6018, 0.2035, 0.2902], ["O", 0.4278, 0.2118, 0.2587], ["Mg", 0.2147, 0.2268, 0.0839], ["O", 0.4076, 0.5117, 0.82], ["Al", 0.7821, 0.9725, 0.8637], ["Mg", 0.4332, 0.3884, 0.251], ["Mg", 0.839, 0.0303, 0.1591], ["Al", 0.3793, 0.0652, 0.2339], ["Al", 0.3512, 0.51, 0.4864], ["O", 0.2501, 0.6328, 0.4792], ["O", 0.8461, 0.5765, 0.3448], ["O", 0.3443, 0.8694, 0.588], ["Mg", 0.5915, 0.5885, 0.1373], ["Al", 0.7568, 0.8139, 0.0446], ["O", 0.0452, 0.1755, 0.1051], ["Al", 0.8167, 0.3974, 0.8796], ["O", 0.4848, 0.2715, 0.7663], ["Mg", 0.5516, 0.8288, 0.2016], ["O", 0.2263, 0.6667, 0.2192], ["Al", 0.3705, 0.1889, 0.8444], ["O", 0.7681, 0.702, 0.6692], ["O", 0.8416, 0.5568, 0.8793], ["O", 0.3967, 0.8431, 0.9655], ["Al", 0.8501, 0.1577, 0.3876], ["O", 0.3373, 0.4212, 0.6192], ["O", 0.9264, 0.1688, 0.5245], ["Al", 0.2041, 0.3553, 0.6787], ["O", 0.765, 0.1288, 0.8547], ["O", 0.6713, 0.3424, 0.9118], ["O", 0.069, 0.4693, 0.3693], ["O", 0.7949, 0.9553, 0.6955], ["Al", 0.3247, 0.7176, 0.5946], ["Mg", 0.5929, 0.6528, 0.6665], ["O", 0.4407, 0.7903, 0.3625], ["O", 0.6391, 0.6955, 0.2784], ["O", 0.4418, 0.685, 0.1502], ["Al", 0.8493, 0.6948, 0.8025], ["Mg", 0.1692, 0.5224, 0.1145], ["O", 0.5223, 0.042, 0.6075], ["O", 0.3098, 0.0385, 0.8266], ["O", 0.4466, 0.5499, 0.3589], ["O", 0.2413, 0.6989, 0.7289], ["Al", 0.9869, 0.5713, 0.2826], ["O", 0.541, 0.7953, 0.7696], ["Mg", 0.9526, 0.1614, 0.9442], ["Mg", 0.9582, 0.323, 0.14], ["O", 0.6098, 0.4599, 0.6685], ["O", 0.3102, 0.3793, 0.4007], ["Mg", 0.3071, 0.7224, 0.0492], ["O", 0.3177, 0.2768, 0.9617], ["Mg", 0.4356, 0.9403, 0.7251], ["O", 0.6958, 0.2202, 0.667], ["Al", 0.7461, 0.846, 0.5927], ["O", 0.4481, 0.6248, 0.574], ["Al", 0.4663, 0.4147, 0.712], ["Al", 0.1312, 0.7959, 0.2243], ["Mg", 0.2665, 0.9568, 0.9814], ["O", 0.1153, 0.9155, 0.8157], ["O", 0.1556, 0.0637, 0.5853], ["O", 0.2449, 0.2214, 0.7395], ["O", 0.632, 0.7182, 0.0163], ["O", 0.0163, 0.1325, 0.7851], ["O", 0.7423, 0.4637, 0.1188], ["Al", 0.3703, 0.6709, 0.2873], ["Al", 0.8171, 0.6292, 0.5015], ["O", 0.0004, 0.5065, 0.1426], ["O", 0.5183, 0.1272, 0.9175], ["Al", 0.6428, 0.3477, 0.0734], ["Mg", 0.8638, 0.1303, 0.6925], ["O", 0.8284, 0.8162, 0.8948], ["O", 0.7301, 0.8971, 0.1792], ["O", 0.5068, 0.43, 0.0904], ["Mg", 0.0976, 0.0751, 0.2434], ["Mg", 0.0827, 0.6548, 0.4872], ["O", 0.8389, 0.7927, 0.4666], ["Al", 0.1737, 0.3565, 0.3325], ["Al", 0.1598, 0.0747, 0.7494], ["Al", 0.1087, 0.7952, 0.7162], ["O", 0.1395, 0.2039, 0.3692], ["O", 0.1457, 0.8336, 0.0702], ["O", 0.8717, 0.7268, 0.1112], ["O", 0.1497, 0.4707, 0.7681], ["Mg", 0.5994, 0.4309, 0.4589], ["O", 0.1387, 0.9177, 0.3238], ["O", 0.6968, 0.127, 0.4193], ["Al", 0.7365, 0.3705, 0.6393], ["Mg", 0.3709, 0.2119, 0.4318], ["O", 0.8752, 0.2825, 0.292], ["Al", 0.5822, 0.0633, 0.0442], ["Mg", 0.8014, 0.7535, 0.2778], ["O", 0.6498, 0.9378, 0.9601], ["O", 0.8619, 0.3847, 0.729], ["O", 0.8934, 0.9962, 0.9955], ["Mg", 0.9886, 0.517, 0.7315], ["O", 0.6086, 0.3749, 0.2938], ["O", 0.0031, 0.6961, 0.7778], ["O", 0.0228, 0.7213, 0.3174], ["O", 0.7759, 0.3888, 0.4918], ["O", 0.0909, 0.817, 0.5599], ["O", 0.9506, 0.5662, 0.5635], ["O", 0.2529, 0.5737, 0.9764], ["O", 0.9226, 0.0336, 0.3141], ["Al", 0.605, 0.1582, 0.5512], ["Al", 0.542, 0.8096, 0.9225], ["Al", 0.0826, 0.1822, 0.5183], ["O", 0.5177, 0.2759, 0.4988], ["Mg", 0.4743, 0.9277, 0.4808], ["O", 0.2577, 0.062, 0.1357], ["O", 0.0965, 0.3296, 0.57], ["O", 0.6612, 0.1857, 0.1175], ["O", 0.3607, 0.0343, 0.3897], ["O", 0.6099, 0.8217, 0.5188], ["O", 0.219, 0.3736, 0.1827], ["O", 0.6632, 0.5957, 0.4922], ["Al", 0.6263, 0.21, 0.8263], ["Al", 0.2599, 0.5696, 0.819], ["O", 0.913, 0.3305, 0.9753], ["Mg", 0.986, 0.8843, 0.4206], ["Al", 0.5664, 0.697, 0.4206], ["Mg", 0.0083, 0.8637, 0.956], ["Mg", 0.2275, 0.9445, 0.4797], ["Mg", 0.8647, 0.5667, 0.0527], ["Mg", 0.7698, 0.4241, 0.2967], ["Mg", 0.3847, 0.4329, 0.9737], ["Mg", 0.9527, 0.4002, 0.4926], ["O", 0.5, 0.9948, 0.1611]]}, "structure_after_r2scan": {"lattice_angstrom": [[11.409, -0.051, 0.119], [-0.051, 11.115, -0.038], [0.119, -0.038, 11.116]], "sites_fractional": [["Mg", 0.5994, 0.2007, 0.2951], ["O", 0.4286, 0.2101, 0.2599], ["Mg", 0.2187, 0.2268, 0.0854], ["O", 0.4071, 0.517, 0.8208], ["Al", 0.7831, 0.9762, 0.8596], ["Mg", 0.4309, 0.3857, 0.2491], ["Mg", 0.8285, 0.0384, 0.161], ["Al", 0.3776, 0.0633, 0.2346], ["Al", 0.3505, 0.5064, 0.4872], ["O", 0.2483, 0.6262, 0.4887], ["O", 0.8455, 0.5777, 0.3412], ["O", 0.3431, 0.8691, 0.5905], ["Mg", 0.595, 0.5887, 0.1334], ["Al", 0.7575, 0.8196, 0.0404], ["O", 0.0514, 0.1772, 0.0994], ["Al", 0.8129, 0.3951, 0.8818], ["O", 0.4849, 0.2729, 0.7669], ["Mg", 0.5549, 0.8284, 0.201], ["O", 0.2339, 0.67, 0.2225], ["Al", 0.3702, 0.1877, 0.8427], ["O", 0.7677, 0.7032, 0.6666], ["O", 0.8431, 0.5559, 0.8758], ["O", 0.3995, 0.8453, 0.9623], ["Al", 0.8494, 0.1555, 0.3863], ["O", 0.3407, 0.4189, 0.6221], ["O", 0.9251, 0.1807, 0.5217], ["Al", 0.2057, 0.3547, 0.6803], ["O", 0.7635, 0.1329, 0.8537], ["O", 0.6691, 0.3422, 0.9163], ["O", 0.0641, 0.4633, 0.3702], ["O", 0.7949, 0.961, 0.6906], ["Al", 0.326, 0.7156, 0.5977], ["Mg", 0.5926, 0.6527, 0.666], ["O", 0.4436, 0.7878, 0.3641], ["O", 0.6395, 0.694, 0.2773], ["O", 0.4464, 0.6844, 0.1464], ["Al", 0.8503, 0.6953, 0.7979], ["Mg", 0.1717, 0.5241, 0.1205], ["O", 0.5164, 0.0448, 0.6094], ["O", 0.3065, 0.0373, 0.8268], ["O", 0.4428, 0.5422, 0.3549], ["O", 0.2416, 0.7015, 0.7348], ["Al", 0.9868, 0.5681, 0.2855], ["O", 0.5423, 0.7953, 0.767], ["Mg", 0.9559, 0.1621, 0.9432], ["Mg", 0.9622, 0.3226, 0.136], ["O", 0.6091, 0.463, 0.6715], ["O", 0.3058, 0.3722, 0.4065], ["Mg", 0.3133, 0.7232, 0.0501], ["O", 0.32, 0.2782, 0.9614], ["Mg", 0.4332, 0.9387, 0.7304], ["O", 0.6912, 0.2221, 0.6664], ["Al", 0.7461, 0.8488, 0.59], ["O", 0.4502, 0.6266, 0.5696], ["Al", 0.4666, 0.417, 0.7141], ["Al", 0.1354, 0.795, 0.2276], ["Mg", 0.2649, 0.955, 0.9814], ["O", 0.1123, 0.9178, 0.8202], ["O", 0.1518, 0.0633, 0.5841], ["O", 0.2459, 0.2203, 0.7396], ["O", 0.6353, 0.7199, 0.013], ["O", 0.0152, 0.1351, 0.7809], ["O", 0.7443, 0.4687, 0.1147], ["Al", 0.3765, 0.6686, 0.2852], ["Al", 0.8164, 0.6282, 0.5013], ["O", 0.0032, 0.5078, 0.1416], ["O", 0.5159, 0.1229, 0.9148], ["Al", 0.642, 0.3484, 0.0835], ["Mg", 0.8627, 0.142, 0.6939], ["O", 0.8281, 0.8199, 0.8884], ["O", 0.7261, 0.8986, 0.1792], ["O", 0.5072, 0.4312, 0.0901], ["Mg", 0.0941, 0.0733, 0.2402], ["Mg", 0.0833, 0.6508, 0.4905], ["O", 0.8396, 0.7933, 0.4639], ["Al", 0.1732, 0.354, 0.336], ["Al", 0.1576, 0.0751, 0.7498], ["Al", 0.1094, 0.7955, 0.7197], ["O", 0.1309, 0.2023, 0.366], ["O", 0.1462, 0.8324, 0.0721], ["O", 0.8758, 0.7362, 0.1038], ["O", 0.1504, 0.4711, 0.7711], ["Mg", 0.6, 0.4325, 0.4511], ["O", 0.1383, 0.9194, 0.3259], ["O", 0.6983, 0.1231, 0.4201], ["Al", 0.7325, 0.3733, 0.6382], ["Mg", 0.3735, 0.2095, 0.4379], ["O", 0.8676, 0.2735, 0.2795], ["Al", 0.5789, 0.0623, 0.0428], ["Mg", 0.7992, 0.7568, 0.2754], ["O", 0.6508, 0.9392, 0.9578], ["O", 0.8579, 0.3783, 0.7266], ["O", 0.8888, 0.9991, 0.9973], ["Mg", 0.9888, 0.5127, 0.737], ["O", 0.6127, 0.3729, 0.2821], ["O", 0.0031, 0.6945, 0.7777], ["O", 0.0289, 0.7169, 0.3203], ["O", 0.7741, 0.3903, 0.4882], ["O", 0.0926, 0.8155, 0.562], ["O", 0.9465, 0.5641, 0.5654], ["O", 0.2542, 0.5738, 0.9802], ["O", 0.9213, 0.0298, 0.3131], ["Al", 0.6047, 0.1571, 0.5517], ["Al", 0.5447, 0.8102, 0.9212], ["Al", 0.0806, 0.1821, 0.5187], ["O", 0.5234, 0.2741, 0.4902], ["Mg", 0.4728, 0.928, 0.4825], ["O", 0.2584, 0.0609, 0.1374], ["O", 0.0986, 0.3302, 0.5733], ["O", 0.6589, 0.1821, 0.1182], ["O", 0.3596, 0.032, 0.3919], ["O", 0.6125, 0.8277, 0.516], ["O", 0.2243, 0.3757, 0.186], ["O", 0.6633, 0.5972, 0.4908], ["Al", 0.624, 0.2109, 0.8275], ["Al", 0.2599, 0.5702, 0.8223], ["O", 0.913, 0.3316, 0.9729], ["Mg", 0.9878, 0.8822, 0.4231], ["Al", 0.5687, 0.7002, 0.4226], ["Mg", 0.0032, 0.8616, 0.9647], ["Mg", 0.2269, 0.9417, 0.4817], ["Mg", 0.8705, 0.57, 0.0511], ["Mg", 0.7731, 0.4219, 0.2924], ["Mg", 0.3872, 0.4351, 0.9753], ["Mg", 0.95, 0.3931, 0.5021], ["O", 0.4973, 0.9918, 0.1612]]}, "run_times": ["r²SCAN and HSE06 on the channel's crystal in our DFT code (4 atoms): 11 s on 16 vCPUs (Intel Xeon).", "melt, quench and vibrations of the glass with PET-MAD, 6 runs (126 atoms): 1,269 to 2,663 s each on 4 vCPUs (AMD EPYC, Intel Xeon).", "r²SCAN relaxation of the glass in our DFT code, 6 runs (126 atoms): 90 to 244 s each on 16 vCPUs (AMD EPYC, Intel Xeon).", "levels of the glass in our DFT code, once with HSE06 and twice with dielectric-dependent PBE0, 6 runs (126 atoms): 185 to 324 s each on 16 vCPUs (AMD EPYC).", "melt and quench of the insulator on the channel with PET-MAD, 10 runs (312 atoms): 692 to 1,332 s each on 16 vCPUs (AMD EPYC, Intel Xeon).", "r²SCAN relaxation of the stack in our DFT code, 10 runs (402 atoms): 285 to 746 s each on 16 vCPUs (AMD EPYC, Intel Xeon)."]}